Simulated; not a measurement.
{"formula": "BaSb2Se4", "space_group": "P2_1/c", "property": "refractive index and optical absorption", "method": {"name": "r²SCAN+rVV10 by independent particles, moved to HSE06's gap, without excitons, local fields, phonons or spin–orbit coupling", "program": "dft", "known_error": "In our tests on 54 crystals with direct gaps over 1.2 eV, it missed the refractive index measured below the gap by 3% on average, while Abbe numbers were about a quarter too high, and absorption near the edge was often only half the measured."}, "notes": ["If p, d or f levels of Sb form a band edge, spin–orbit coupling mixes them, which can brighten a weak or forbidden transition, though not one that parity forbids.", "The onsets share the error of HSE06's gap. In our tests on 150 semiconductors to which it gave 1 to 4 eV, HSE06 missed the measured gap by 0.3 eV on average, and was up to about 1 eV too narrow in ionic ones.", "Coordinates of k are in the reciprocal axes of the conventional cell.", "The remaining notes are on the crystal's structure and ground state.", "The gap in r²SCAN+rVV10 is typically 20 to 30% too narrow, by our tests."], "caution": "Some of these results are doubtful; see the notes after them.", "structure": {"cell": {"a": 8.572, "b": 20.863, "c": 12.495, "beta": 132.21}, "sites": [["Ba", "4e", 0.1572, 0.1913, 0.1053], ["Ba", "4e", 0.3378, 0.7039, 0.8951], ["Sb", "4e", 0.0106, 0.5058, 0.3551], ["Sb", "4e", 0.1611, 0.6224, 0.1422], ["Sb", "4e", 0.3773, 0.1108, 0.882], ["Sb", "4e", 0.3956, 0.0347, 0.5936], ["Se", "4e", 0.0168, 0.0362, 0.6654], ["Se", "4e", 0.1906, 0.6454, 0.3595], ["Se", "4e", 0.2017, 0.2172, 0.8564], ["Se", "4e", 0.2321, 0.1553, 0.5717], ["Se", "4e", 0.2343, 0.5879, 0.6787], ["Se", "4e", 0.3174, 0.7301, 0.1461], ["Se", "4e", 0.3643, 0.0584, 0.0695], ["Se", "4e", 0.3978, 0.0758, 0.3967]], "relaxed_in": "r²SCAN+rVV10", "starting_structure": "a measured one from the Crystallography Open Database"}, "values": {"refractive_index_at_long_wavelengths": 3.16, "electronic_permittivity": 10.0, "refractive_index_at_589_nm": 4.1, "refractive_index_at_589_nm_by_polarisation": {"at 23° from a": 3.54, "along b": 3.79, "at 65° from c": 4.85}, "birefringence_at_long_wavelengths": 0.455, "birefringence_at_589_nm": 1.313, "abbe_number": null, "onset_of_direct_absorption_at_1_per_μm_eV": 1.9, "onset_above_band_gap_eV": 0.26, "onset_of_direct_absorption_at_10_per_μm_eV": 2.19, "direct_absorption_at_589_nm_per_μm": 5.0, "efficiency_of_an_ideal_solar_cell_0.5_μm_thick_by_direct_absorption_percent": 20.9}, "ground_state": {"method": "r²SCAN+rVV10", "program": "dft", "energy_above_hull_meV_per_atom": 0, "magnetic_order": "none"}, "notes_on_the_results": {"notes": ["Every transition is moved up by 0.36 eV, which makes the least direct gap 1.87 eV, as in HSE06. The band gap in HSE06 is 1.64 eV, and without phonons nothing is absorbed between the two.", "The transition across r²SCAN+rVV10's least direct gap, at a point near k = (0.48, 0, −0.45), is weak: its Kane energy 2|p|²/m is 0.08 eV, as a mean over polarisations. That is summed over the 2 transitions within about 0.03 eV of the lowest. The first transition at that point whose mean Kane energy is 1 eV or more lies 0.69 eV higher.", "The polarisations' onsets lie close together: their spread, from where one reaches 1 per μm to where all do, is 0.06 eV.", "Up to 9 eV, the mean ε₂, smoothed by 0.1 eV, has a peak of 14 at 3.5 eV.", "Light of 589 nm lies above the direct gap, so the index there is the real part of a complex one, which we haven't tested and which can change fast with the wavelength. The mean index rises by 0.3168 from 656 to 486 nm, for an Abbe number of 9.8, which doesn't count, since the crystal absorbs at or near those wavelengths.", "Sunlight (AM1.5G) offers 24.3 mA/cm² above the band gap of 1.64 eV, of which a film 500 nm thick on a mirror, with no reflection at its front, absorbs 17.0 by direct transitions. With only the radiative loss of a perfect absorber with that gap, a film's efficiency would be 20.9%.", "Spin–orbit coupling, which is left out, narrows the least direct gap by 0.06 eV, and may move the onsets by as much."]}, "run_times": {"this_property": ["HSE06 single point with band energies (56 atoms, 4 k-points, bands at 3 k-points): 1.9 min on 32 vCPUs (AMD EPYC).", "r²SCAN+rVV10 single point with independent-particle optics (56 atoms, 12 k-points, 745 bands, k·p interpolation between the k-points): 3.9 min on 16 vCPUs (AMD EPYC).", "r²SCAN+rVV10 single point with independent-particle optics (56 atoms, 12 k-points, 1 k-point for the optics, 143 empty bands): 2.3 min on 16 vCPUs (AMD EPYC).", "Together these used 2.7 vCPU-hours."]}}